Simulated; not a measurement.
{"formula": "KPbFe2I8", "space_group": "P1", "property": "band gap", "method": {"name": "HSE06, without phonons or spin–orbit coupling, but for the values that name the coupling", "program": "dft", "known_error": "In our tests on 44 magnetic insulators of 3d metals, HSE06 missed the measured gap, mostly an edge of absorption, by 0.7 eV on average, and was usually too wide."}, "notes": ["Whether the gap is direct is judged in the zone of the magnetic cell, which is twice as large as the crystal's primitive cell and folds its bands.", "That is with the moments along c, and is only an estimate, since a magnet's band edges may be other states in the two methods.", "The remaining notes are on the crystal's structure and ground state.", "r²SCAN+U+rVV10 can choose the wrong magnetic order, or give one to a crystal that really has none.", "With a U, an order of the d orbitals can distort a crystal far more than it really does."], "caution": "The crystal's structure or ground state is in some doubt; see the notes after the results.", "values": {"band_gap_eV": 1.77, "gap_type": "indirect", "least_direct_gap_eV": 1.85, "band_gap_with_spin_orbit_eV": 1.66, "sizes_of_the_largest_moments_within_atomic_spheres_μB": {"Fe": 3.87, "I": 0.14}}, "structure": {"cell": {"a": 7.255, "b": 7.331, "c": 10.717, "alpha": 91.03, "beta": 90.51, "gamma": 117.92}, "sites": [["K", "1a", 0, 0, 0], ["Pb", "1a", 0.1004, 0.0965, 0.4403], ["Fe", "1a", 0.3979, 0.7386, 0.1912], ["Fe", "1a", 0.7998, 0.4555, 0.7106], ["I", "1a", 0.0446, 0.7139, 0.2807], ["I", "1a", 0.1411, 0.4796, 0.6278], ["I", "1a", 0.3927, 0.3783, 0.2318], ["I", "1a", 0.4358, 0.809, 0.9542], ["I", "1a", 0.4791, 0.1278, 0.6312], ["I", "1a", 0.7262, 0.077, 0.2882], ["I", "1a", 0.7845, 0.79, 0.6559], ["I", "1a", 0.7996, 0.436, 0.9468]], "relaxed_in": "r²SCAN+U+rVV10 (U = 2.5 eV on Fe)", "starting_structure": "a calculated one from the Alexandria database"}, "ground_state": {"method": "r²SCAN+U+rVV10", "program": "dft", "energy_above_hull_meV_per_atom": 80, "band_gap_eV": 1.16, "band_gap_with_spin_orbit_eV": 1.05, "magnetic_order": "antiferromagnetic"}, "notes_on_the_results": {"notes": ["The gap with spin–orbit coupling is HSE06's, less the 0.11 eV that the coupling takes from the gap in r²SCAN+U+rVV10 on this structure.", "The remaining notes are on the crystal's structure and ground state.", "The crystal's relaxation began in space group P-3 with 12 atoms in the primitive cell, and didn't keep that symmetry.", "The ground state's band edges weren't searched for again with spin–orbit coupling, so its gap with that may be too wide."]}, "run_times": {"this_property": ["HSE06 single point with band energies (24 atoms, 8 k-points, bands at 5 k-points, spin-polarised): 2.1 min on 32 vCPUs (AMD EPYC)."]}}